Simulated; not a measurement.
{"formula": "C17H14Cl2N2O2", "space_group": "P-1", "property": "refractive index and optical absorption", "method": {"name": "r²SCAN+rVV10 by independent particles, moved to HSE06's gap, without excitons, local fields, phonons or spin–orbit coupling", "program": "dft", "known_error": "In our tests on three crystals of molecules or rare-gas atoms the refractive index was 6 to 9% too high, partly because their relaxed cells are denser than the measured ones."}, "notes": ["Local fields, which are strong in a molecule or a molecular ion, would lower the index most along its bonds, and can halve the birefringence, though they hardly changed a carbonate's.", "The onsets rest on HSE06's gap, which is too narrow in such crystals, and leave out excitons, which lower a real edge and so take back much of that error, or reverse it. In our two tests, that gap lay 0.3 and 0.4 eV above the measured edge of absorption.", "Coordinates of k are in the reciprocal axes of the conventional cell."], "caution": "The crystal's structure or ground state is in some doubt; see the notes after the results.", "structure": {"cell": {"a": 6.928, "b": 8.071, "c": 13.744, "alpha": 87.82, "beta": 80.59, "gamma": 73.38}, "sites": [["C", "2i", 0.0306, 0.1494, 0.1504], ["C", "2i", 0.0725, 0.2663, 0.0806], ["C", "2i", 0.0832, 0.8431, 0.2014], ["C", "2i", 0.1154, 0.9704, 0.1324], ["C", "2i", 0.1753, 0.6721, 0.1781], ["C", "2i", 0.1951, 0.2108, 0.9893], ["C", "2i", 0.2284, 0.4751, 0.6892], ["C", "2i", 0.2414, 0.9115, 0.0407], ["C", "2i", 0.2446, 0.1726, 0.4713], ["C", "2i", 0.2755, 0.0361, 0.9687], ["C", "2i", 0.2906, -0.0062, 0.4546], ["C", "2i", 0.301, 0.2767, 0.3976], ["C", "2i", 0.301, 0.6278, 0.0859], ["C", "2i", 0.3893, 0.921, 0.3654], ["C", "2i", 0.4068, 0.2116, 0.3018], ["C", "2i", 0.4482, 0.0269, 0.2884], ["C", "2i", 0.4478, 0.0543, 0.8016], ["H", "2i", -0.0115, 0.8838, 0.2724], ["H", "2i", 0.0051, 0.4034, 0.0955], ["H", "2i", 0.0694, 0.8071, 0.7806], ["H", "2i", 0.0875, 0.5826, 0.6945], ["H", "2i", 0.1598, 0.57, 0.2293], ["H", "2i", 0.1644, 0.2282, 0.5421], ["H", "2i", 0.1875, 0.356, 0.6803], ["H", "2i", 0.2226, 0.3057, 0.9348], ["H", "2i", 0.332, 0.4927, 0.6231], ["H", "2i", 0.379, 0.4925, 0.0681], ["H", "2i", 0.4049, 0.539, 0.77], ["H", "2i", 0.4223, 0.7835, 0.352], ["H", "2i", 0.4147, 0.1942, 0.8078], ["H", "2i", 0.4272, 0.8357, 0.8694], ["O", "2i", 0.3199, 0.4595, 0.7752], ["O", "2i", 0.4608, 0.3075, 0.234], ["N", "2i", 0.333, 0.7421, 0.0188], ["N", "2i", 0.3886, 0.9684, 0.8786], ["Cl", "2i", 0.2179, 0.8671, 0.5506], ["Cl", "2i", 0.2505, 0.4956, 0.4206]], "relaxed_in": "r²SCAN+rVV10", "starting_structure": "a measured one from the Crystallography Open Database"}, "values": {"refractive_index_at_long_wavelengths": 2.0, "electronic_permittivity": 3.99, "refractive_index_at_589_nm": 2.43, "refractive_index_at_589_nm_by_polarisation": {"at 19° from a": 1.62, "at 18° from b": 2.23, "at 32° from c": 3.19}, "birefringence_at_long_wavelengths": 0.72, "birefringence_at_589_nm": 1.571, "abbe_number": null, "onset_of_direct_absorption_at_1_per_μm_eV": 2.18, "onset_above_band_gap_eV": 0.16, "onset_of_direct_absorption_at_10_per_μm_eV": 2.25, "direct_absorption_at_589_nm_per_μm": 0, "efficiency_of_an_ideal_solar_cell_0.5_μm_thick_by_direct_absorption_percent": 17.1}, "ground_state": {"method": "r²SCAN+rVV10", "program": "dft", "energy_above_hull_meV_per_atom": 284, "magnetic_order": "none"}, "notes_on_the_results": {"notes": ["Every transition is moved up by 0.60 eV, which makes the least direct gap 2.17 eV, as in HSE06. The band gap in HSE06 is 2.02 eV, and without phonons nothing is absorbed between the two.", "The transition across r²SCAN+rVV10's least direct gap, at the zone-boundary point k = (0.5, 0, 0.5), is forbidden or nearly so: its Kane energy 2|p|²/m is under 0.01 eV. The first transition at that point whose mean Kane energy is 1 eV or more lies 1.15 eV higher. But absorption is strong just above that gap, so the transition across the least direct gap doesn't describe the edge.", "Some polarisation reaches 1 per μm at 2.17 eV, and each has done so by 2.87 eV. But they don't all reach it at once until 3.20 eV.", "Up to 9 eV, the mean ε₂, smoothed by 0.1 eV, has 5 peaks, of which the lowest in energy and the most prominent are 3.1 at 2.4 eV, 2.5 at 3.3 eV, 5.7 at 5.1 eV and 2.3 at 5.9 eV.", "The mean index doesn't rise from 656 nm to 486, where it is 2.23 and 2.22, so it has no Abbe number.", "Sunlight (AM1.5G) offers 14.2 mA/cm² above the band gap of 2.02 eV, of which a film 500 nm thick on a mirror, with no reflection at its front, absorbs 10.8 by direct transitions. With only the radiative loss of a perfect absorber with that gap, a film's efficiency would be 17.1%.", "The remaining notes are on the crystal's structure and ground state.", "In our tests on crystals of molecules, so narrow a gap in r²SCAN+rVV10 was typically 25 to 40% narrower than HSE06's, which may itself be too narrow."]}, "run_times": {"this_property": ["HSE06 single point with band energies (74 atoms, 12 k-points, bands at 6 k-points): 91 s on 32 vCPUs (Intel Xeon).", "r²SCAN+rVV10 single point with independent-particle optics (74 atoms, 24 k-points, 12-point k-mesh for the optics, 295 bands, k·p interpolation between the k-points): 34 s on 16 vCPUs (AMD EPYC).", "r²SCAN+rVV10 single point with independent-particle optics (74 atoms, 24 k-points, 1 k-point for the optics, 96 empty bands): 48 s on 16 vCPUs (Intel Xeon).", "Together these used 70 vCPU-minutes."]}}